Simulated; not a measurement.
{"material": "amorphous SiO₂/largely crystalline HfO₂ with an oxide layer of 75% La and 25% Hg", "family": "dipole layers between amorphous silica and largely crystalline hafnia", "design": {"dopant": "La", "codopant": "Hg", "share": 25}, "added_cations_1e14_per_cm2": {"Hg": 1.81, "La": 5.44}, "method": "Learned potentials made this structure. NEP89 quenched the two films, and PET-MAD relaxed them, and then, with every mass set to 25 u, melted the middle of the stack at 5000 K, held it at 3200 K for 4.5 ps, cooled it to 1400 K in 9 ps and then to 100 K, and relaxed it. r²SCAN at 500 eV (PAW, Γ point, dipole correction) then relaxed it for up to 12 steps, towards 0.12 eV/Å. Atoms tagged 0 stayed where the potentials put them, and those tagged 2 moved as one body. The undoped stacks' and crystalline oxides' values were calculated beforehand in the DFT code, with the same PAW files. A threshold shift is the vacuum step of a blank, which is the same stack with a layer of HfO₂, less this stack's.", "check_against_measurements": "This method missed its check: for six elements, differences between mean shifts were 0.32 V off, where 0.25 was allowed and predicting no change gives 0.44. That supports a large change's direction, and not its size. The other quantities are unchecked. No measured shift was compared for Hg.", "limits": "There is no silicon channel, gate metal or fixed charge, and the layer was put at the interface by hand. The potentials have no explicit long-range electrostatics. PET-MAD's energies favour large dipoles more than r²SCAN's do, so it probably exaggerates differences between layers. The slab's free faces can set its gap. The melt's height is fixed by an assumed volume for each oxide, which the added thickness mostly repeats.", "note": "This is one small glass. Its step scatters from glass to glass by 0.6 to 1.2 V, depending on the layer, so only the mean of many is a prediction. A state's shares are as the DFT code divides it among the atoms, and another division would give other shares.", "zero_of_the_shifts": "The blank only adds HfO₂ to HfO₂, which should shift nothing, yet its vacuum step lies 0.26 ± 0.05 V from that of the stack with no layer, for an unknown cause. So the zero of these shifts is unsure by about that much, and those from the blank were mostly more negative than the measured ones.", "threshold_shift_of_all_cells_V": {"mean": -0.756, "standard_error": 0.068, "cells": 102, "mean_from_the_stack_with_no_layer": -0.483}, "r2SCAN": {"vacuum_step_hafnia_less_silica_eV": 0.275, "slab_gap_eV": 0.604, "highest_filled_state_shares": {"O": 0.96, "Si": 0.0, "Hf": 0.04, "La": 0.0, "Hg": 0.0}, "lowest_empty_state_shares": {"O": 0.5, "Si": 0.03, "Hf": 0.01, "La": 0.04, "Hg": 0.43}, "threshold_shift_V": -1.893, "largest_force_left_eV_per_angstrom": 0.739, "dopants": {"Hg": {"effective_coordination_number": 4.24, "oxygen_bond_angstrom": 2.321, "share_of_its_oxygens_on_Si": 0.57, "share_of_its_oxygens_on_Hf": 0.29}, "La": {"effective_coordination_number": 5.09, "oxygen_bond_angstrom": 2.426, "share_of_its_oxygens_on_Si": 0.41, "share_of_its_oxygens_on_Hf": 0.78}}, "Si_O_Si_bridges": 39, "oxygens_on_one_Si": 18, "O_O_bonds": 0}, "structure_from_the_learned_potentials": {"cell_angstrom": [10.5, 10.5, 29.0], "elements": "O O O O Si O Si O O O O O Si O O Si Si Si O Si Si O O O Si O Si O O Si O O O Si O O O O O Si Si O O Si O O O O O Si Si O O O O O O Si Si O Si O O O Si Si O O Si O O Si O O Hf Hf O O O O O O O O O Hf Hf O Hf O Hf Hf Hf Hf O O Hf O Hf O O O O O O O O Hf Hf O Hf Hf Hf O O O Hf O O O O O O Hf O Hf O O O O O O Hf Hf O O O Hf O O O O Hf Hf La O O O O O La La O O O O La La Hg O La Hg O", "tags": "1011000011011110101110010000111011011111000100010111010000001110010100101121121211222112121112222122121112122222112222212112111112122121111222121111111111111111111", "positions_angstrom": [[3.54, 8.105, 10.03], [8.443, 6.073, 7.585], [4.03, 2.889, 15.202], [7.594, 0.026, 14.275], [9.724, 2.888, 8.066], [2.887, 0.908, 7.771], [4.263, 3.494, 6.738], [10.034, 6.24, 5.575], [1.035, 9.204, 9.711], [2.534, 10.096, 11.587], [4.219, 4.968, 6.072], [10.251, 6.566, 10.084], [3.59, 1.778, 8.981], [5.514, 6.103, 9.542], [0.764, 5.294, 12.37], [7.697, 0.242, 5.596], [2.248, 1.189, 11.747], [8.454, 5.959, 5.952], [7.226, 1.278, 10.889], [3.675, 5.335, 19.191], [3.485, 1.57, 14.517], [3.634, 6.554, 7.933], [2.22, 6.694, 5.769], [8.733, 3.119, 11.804], [1.938, 1.7, 6.684], [7.77, 4.581, 5.361], [6.352, 8.117, 5.855], [4.83, 7.526, 5.711], [7.957, 5.783, 10.163], [6.016, 0.381, 10.357], [6.959, 3.577, 9.706], [3.028, 2.708, 5.982], [8.928, 8.835, 8.798], [9.171, 5.723, 9.085], [8.655, 2.882, 6.879], [9.131, 2.052, 9.319], [4.492, 8.022, 16.111], [9.191, 6.84, 15.472], [2.699, 1.963, 10.342], [8.063, 2.591, 10.458], [7.491, 9.409, 8.239], [9.236, 10.458, 5.152], [0.541, 7.594, 7.67], [2.227, 8.756, 10.727], [6.641, 9.567, 5.123], [3.904, 3.24, 8.331], [10.012, 4.357, 8.701], [6.637, 9.651, 9.552], [6.643, 8.289, 7.438], [3.947, 6.572, 9.498], [6.502, 5.049, 10.317], [6.292, 6.04, 16.105], [7.672, 0.173, 7.23], [2.03, 1.028, 14.99], [0.144, 10.117, 7.437], [0.609, 8.67, 5.268], [5.844, 3.1, 6.567], [0.024, 8.908, 8.518], [0.727, 7.261, 6.069], [7.322, 1.73, 5.044], [0.249, 6.679, 11.657], [3.32, 1.838, 12.851], [3.05, 5.552, 10.324], [1.306, 0.767, 5.512], [0.179, 10.134, 5.807], [5.996, 7.57, 16.528], [0.671, 2.4, 7.485], [9.788, 7.233, 12.895], [3.73, 6.478, 6.336], [7.495, 7.1, 5.31], [4.983, 1.106, 9.365], [7.357, 3.101, 5.95], [4.821, 5.612, 20.331], [10.183, 1.654, 20.162], [7.378, 7.121, 23.528], [1.257, 3.411, 18.57], [1.55, 1.424, 18.259], [8.526, 1.872, 23.956], [5.126, 10.397, 18.025], [8.852, 3.623, 22.143], [7.13, 2.936, 17.765], [10.166, 9.002, 20.357], [3.275, 5.368, 23.954], [0.878, 3.619, 21.95], [0.839, 8.871, 23.909], [0.992, 10.484, 19.81], [5.771, 9.68, 13.386], [8.527, 8.87, 23.956], [6.092, 3.433, 19.627], [6.126, 3.624, 21.944], [10.492, 5.776, 14.333], [0.792, 0.374, 16.534], [8.888, 8.904, 18.841], [7.378, 3.622, 23.53], [3.281, 8.875, 23.952], [6.085, 8.873, 23.897], [4.717, 8.874, 22.423], [7.138, 8.133, 13.264], [9.969, 8.872, 22.434], [3.28, 1.872, 23.952], [7.785, 0.094, 18.304], [3.597, 3.622, 22.135], [2.38, 9.448, 16.83], [2.322, 4.642, 19.712], [8.379, 7.069, 18.501], [3.602, 7.122, 22.143], [9.766, 4.032, 14.795], [4.717, 1.874, 22.423], [7.381, 0.12, 23.529], [0.836, 1.873, 23.911], [9.969, 1.873, 22.435], [2.131, 3.62, 23.533], [8.86, 1.954, 18.618], [2.56, 9.434, 19.57], [8.85, 7.125, 22.138], [6.08, 5.372, 23.9], [2.131, 7.122, 23.534], [6.128, 7.12, 21.942], [0.88, 7.124, 21.949], [5.808, 7.662, 18.152], [3.6, 0.124, 22.136], [9.797, 3.792, 18.463], [4.304, 8.418, 13.363], [2.135, 0.121, 23.535], [4.984, 8.836, 20.253], [6.145, 0.093, 19.83], [4.539, 4.205, 18.321], [9.577, 1.512, 16.649], [7.417, 1.906, 20.057], [0.833, 5.376, 23.901], [7.208, 5.124, 19.559], [8.523, 5.374, 23.953], [4.714, 5.371, 22.425], [3.805, 8.761, 18.224], [6.085, 1.874, 23.896], [5.29, 10.37, 11.667], [7.476, 8.9, 20.24], [6.585, 7.058, 19.891], [7.152, 8.656, 16.073], [8.853, 0.122, 22.144], [0.879, 0.121, 21.954], [6.128, 0.121, 21.943], [8.664, 8.587, 14.593], [9.965, 5.375, 22.429], [3.629, 5.078, 16.101], [4.915, 1.798, 20.276], [10.485, 9.862, 18.086], [1.75, 4.085, 16.899], [5.788, 4.765, 11.732], [1.698, 6.398, 15.035], [8.263, 5.11, 17.191], [3.166, 4.395, 12.146], [4.105, 5.414, 13.84], [4.662, 0.404, 14.673], [0.799, 1.603, 12.221], [10.346, 9.635, 15.056], [9.568, 2.08, 13.665], [6.52, 0.831, 16.365], [6.602, 3.505, 14.099], [1.536, 7.703, 11.742], [2.529, 8.562, 14.71], [5.835, 6.477, 13.376], [3.36, 6.654, 18.303]]}, "structure_after_r2SCAN": {"cell_angstrom": [10.5, 10.5, 29.0], "elements": "O O O O Si O Si O O O O O Si O O Si Si Si O Si Si O O O Si O Si O O Si O O O Si O O O O O Si Si O O Si O O O O O Si Si O O O O O O Si Si O Si O O O Si Si O O Si O O Si O O Hf Hf O O O O O O O O O Hf Hf O Hf O Hf Hf Hf Hf O O Hf O Hf O O O O O O O O Hf Hf O Hf Hf Hf O O O Hf O O O O O O Hf O Hf O O O O O O Hf Hf O O O Hf O O O O Hf Hf La O O O O O La La O O O O La La Hg O La Hg O", "tags": "1011000011011110101110010000111011011111000100010111010000001110010100101121121211222112121112222122121112122222112222212112111112122121111222121111111111111111111", "positions_angstrom": [[3.573, 8.07, 9.994], [8.443, 6.073, 7.585], [4.847, 2.168, 15.004], [7.636, -0.211, 14.034], [9.724, 2.888, 8.066], [2.887, 0.908, 7.771], [4.263, 3.494, 6.738], [10.034, 6.24, 5.575], [1.047, 9.195, 9.71], [2.542, 9.98, 11.603], [4.219, 4.968, 6.072], [10.2, 6.654, 9.951], [3.584, 1.769, 8.972], [5.553, 6.069, 9.467], [0.533, 5.107, 12.035], [7.697, 0.242, 5.596], [2.291, 1.088, 11.738], [8.454, 5.959, 5.952], [7.241, 1.108, 10.672], [3.698, 4.782, 18.916], [3.715, 1.142, 14.345], [3.634, 6.554, 7.933], [2.22, 6.694, 5.769], [8.261, 2.951, 11.953], [1.938, 1.7, 6.684], [7.77, 4.581, 5.361], [6.352, 8.117, 5.855], [4.83, 7.526, 5.711], [7.984, 5.662, 10.146], [5.961, 0.245, 10.313], [6.964, 3.484, 9.535], [3.028, 2.708, 5.982], [8.929, 8.878, 8.82], [9.165, 5.708, 9.038], [8.655, 2.882, 6.879], [9.194, 2.103, 9.4], [4.432, 7.29, 15.761], [9.421, 6.678, 15.302], [2.687, 1.919, 10.342], [7.965, 2.503, 10.413], [7.491, 9.409, 8.239], [9.236, 10.458, 5.152], [0.541, 7.594, 7.67], [2.244, 8.674, 10.676], [6.641, 9.567, 5.123], [3.904, 3.24, 8.331], [10.012, 4.357, 8.701], [6.546, 9.504, 9.516], [6.643, 8.289, 7.438], [3.982, 6.533, 9.485], [6.518, 4.953, 10.151], [6.457, 5.581, 15.699], [7.672, 0.173, 7.23], [2.255, 0.904, 14.968], [0.144, 10.117, 7.437], [0.609, 8.67, 5.268], [5.844, 3.1, 6.567], [0.024, 8.908, 8.518], [0.727, 7.261, 6.069], [7.322, 1.73, 5.044], [0.217, 6.604, 11.495], [3.439, 1.685, 12.786], [3.086, 5.493, 10.292], [1.306, 0.767, 5.512], [0.179, 10.134, 5.807], [6.012, 7.074, 16.15], [0.671, 2.4, 7.485], [9.839, 7.127, 12.776], [3.73, 6.478, 6.336], [7.495, 7.1, 5.31], [4.94, 1.046, 9.376], [7.357, 3.101, 5.95], [4.846, 5.078, 20.02], [10.182, 1.114, 19.833], [7.354, 6.566, 23.214], [1.304, 2.896, 18.267], [1.658, 0.926, 17.998], [8.501, 1.317, 23.642], [5.084, 9.849, 17.72], [8.828, 3.068, 21.829], [7.198, 2.429, 17.422], [10.194, 8.458, 20.019], [3.251, 4.813, 23.64], [0.854, 3.064, 21.636], [0.815, 8.316, 23.595], [0.992, 9.963, 19.56], [5.892, 9.226, 13.185], [8.503, 8.315, 23.642], [6.13, 2.913, 19.394], [6.102, 3.069, 21.63], [10.45, 5.454, 14.09], [0.974, -0.085, 16.304], [8.904, 8.417, 18.546], [7.354, 3.066, 23.216], [3.257, 8.32, 23.639], [6.061, 8.318, 23.584], [4.693, 8.319, 22.109], [7.328, 7.827, 12.891], [9.945, 8.317, 22.12], [3.256, 1.317, 23.638], [7.777, -0.407, 17.936], [3.573, 3.066, 21.821], [2.386, 8.911, 16.448], [2.349, 4.097, 19.426], [8.422, 6.585, 18.213], [3.577, 6.567, 21.829], [9.592, 3.794, 14.599], [4.693, 1.318, 22.109], [7.357, -0.435, 23.216], [0.812, 1.318, 23.597], [9.944, 1.318, 22.121], [2.106, 3.065, 23.219], [8.904, 1.404, 18.294], [2.525, 8.886, 19.194], [8.826, 6.57, 21.824], [6.056, 4.817, 23.586], [2.106, 6.566, 23.22], [6.103, 6.565, 21.628], [0.856, 6.569, 21.635], [5.872, 7.141, 17.772], [3.576, -0.431, 21.822], [9.852, 3.252, 18.166], [4.473, 7.875, 13.0], [2.111, -0.434, 23.221], [4.976, 8.25, 19.876], [6.14, -0.43, 19.534], [4.563, 3.659, 18.028], [9.733, 1.16, 16.251], [7.438, 1.378, 19.717], [0.809, 4.821, 23.588], [7.22, 4.618, 19.236], [8.499, 4.819, 23.639], [4.69, 4.816, 22.111], [3.822, 8.192, 17.962], [6.06, 1.319, 23.583], [5.327, 10.277, 11.684], [7.473, 8.41, 19.91], [6.588, 6.56, 19.592], [6.97, 8.266, 15.547], [8.829, -0.434, 21.83], [0.855, -0.434, 21.64], [6.104, -0.434, 21.629], [8.784, 8.312, 14.3], [9.94, 4.82, 22.115], [3.756, 4.586, 15.902], [4.932, 1.256, 19.931], [10.427, 9.512, 17.774], [1.858, 3.569, 16.586], [5.79, 4.568, 11.519], [1.916, 5.697, 14.348], [8.335, 4.624, 16.992], [2.881, 4.349, 12.082], [4.523, 4.496, 13.699], [4.544, -0.287, 14.426], [0.872, 1.55, 12.243], [10.449, 9.471, 14.623], [9.609, 1.562, 13.83], [6.404, 0.419, 16.162], [6.206, 3.028, 13.2], [1.565, 7.551, 11.641], [2.653, 8.08, 14.343], [6.028, 6.093, 13.214], [3.391, 6.089, 18.003]]}, "run_times": ["melt and quench of 2 cells with the learned potential PET-MAD, 64 runs (163 atoms): 2,840 to 6,545 s each on 4 vCPUs (AMD EPYC, Intel Xeon).", "r²SCAN relaxation, 112 runs (163 atoms): 130 to 1,193 s each on 16 vCPUs (AMD EPYC, Intel Xeon).", "HSE06 single point, 4 runs (163 atoms): 837 to 1,008 s each on 16 vCPUs (Intel Xeon)."]}